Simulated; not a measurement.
{"formula": "ScNbO4", "space_group": "C2/m", "property": "band gap", "method": {"name": "HSE06, without phonons or spin–orbit coupling, but for the values that name the coupling", "program": "dft"}, "notes": ["HSE06's band edges were sought on its k-mesh, at points where the ground state's bands lie at or near their edges, and where its own levels pointed to a narrower gap. So a place that symmetry doesn't fix is usually taken from those bands, and is only rough.", "Coordinates of k are in the reciprocal axes of the conventional cell."], "values": {"band_gap_eV": 4.81, "gap_type": "indirect", "valence_top_at": "near k = (0.07, 0.45, 0.22)", "conduction_bottom_at": "zone-boundary point k = (0, 0, 0.5)", "least_direct_gap_eV": 5.32, "least_direct_gap_at": "zone-boundary point k = (0, 0, 0.5)", "band_gap_with_spin_orbit_eV": 4.81}, "measured": ["Measured on ScNbO4 (monoclinic wolframite-type, P2/c): band gap 4.8 eV (powder, UV-vis diffuse reflectance).", "Measured on ScNbO4 (P2/c): optical gap 4.8 eV (from a fit with excitons, not a Tauc plot, at room temperature, by diffuse reflectance, on a powder)."], "structure": {"cell": {"a": 12.87, "b": 3.901, "c": 6.855, "beta": 107.11}, "sites": [["Sc", "4i", 0.1982, 0, 0.3022], ["Nb", "4i", 0.1015, 0, 0.7195], ["O", "4i", 0.0517, 0, 0.3658], ["O", "4i", 0.1358, 0, 0.9945], ["O", "4i", 0.25, 0, 0.6445], ["O", "4i", 0.3698, 0, 0.3013]], "relaxed_in": "r²SCAN", "starting_structure": "a calculated one from the Open Quantum Materials Database"}, "ground_state": {"method": "r²SCAN", "program": "dft", "energy_above_hull_meV_per_atom": 21, "band_gap_eV": 3.75, "magnetic_order": "none"}, "notes_on_the_results": {"notes": ["Spin–orbit coupling doesn't change the gap in r²SCAN on this structure, and so is taken not to change HSE06's.", "The remaining notes are on the crystal's structure and ground state.", "The crystal lies 21 meV per atom above another structure of this formula, one from the Materials Project in space group P2/c."], "on_the_method": {"known_error": "In our tests on 35 oxides of early transition metals to which it gave over 4 eV, HSE06's gap was always wider than the measured one, mostly an edge of absorption, by 1.0 eV on average."}}, "run_times": {"this_property": ["HSE06 single point with band energies (12 atoms, 36 k-points, bands at 6 k-points): 14 s on 16 vCPUs (AMD EPYC).", "r²SCAN+SOC single point with band energies (12 atoms, 72 k-points, with a search for the band edges over many further k-points): 9 s on 16 vCPUs (AMD EPYC).", "Together these used 6.1 vCPU-minutes.", "Of these, the runs added for a study of the band edges with spin–orbit coupling (methods run: r²SCAN+SOC) used 2.4 vCPU-minutes.", "A calculation may also rest on runs that weren't added for it."]}}